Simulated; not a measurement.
{"formula": "SnO2", "space_group": "P4_2/mnm", "property": "sound speeds, the Debye temperature, and rough estimates of the thermal conductivity", "method": {"name": "Christoffel's equation for sound, starting from the crystal as relaxed in revPBE+D3", "program": "dft", "run_in": "revPBE+D3", "by_quantity": ["Debye temperature, longitudinal speed of sound, transverse speed of sound: revPBE+D3, from the elastic constants"], "in_general": "The elastic constants, from strained cells in the ground state's own method, give the speeds and the Debye temperature. Cahill's model gives the conductivity of a glass, and Slack's formula a rough one for the crystal, with no scattering calculated and the anharmonicity guessed from Poisson's ratio. In our test on 51 measured crystals, with r²SCAN's elastic constants, Slack's was typically off by a factor of 2.6, either way. The ground state's own program gives the stresses. Our own scripts fit the elastic constants to them, and apply the published formulas."}, "values": {"longitudinal_sound_speed_of_a_polycrystal_in_km/s": 6.58, "shear_sound_speed_of_a_polycrystal_in_km/s": 3.52, "Debye_mean_of_the_sound_speeds_in_km/s": 3.81, "highest_sound_speed_in_any_direction_in_km/s": 7.54, "lowest_sound_speed_in_any_direction_in_km/s": 2.06, "acoustic_impedance_of_a_polycrystal_in_MRayl": 44.4, "Debye_temperature_from_the_elastic_constants_in_K": 491, "least_lattice_thermal_conductivity_at_300_K_by_Cahill's_model_in_W/(m_K)": 1.17, "lattice_thermal_conductivity_at_300_K_by_Slack's_formula_in_W/(m_K)": 13.8}, "structure": {"cell": {"a": 4.793, "c": 3.231}, "sites": [["Sn", "2a", 0, 0, 0], ["O", "4f", 0.306, 0.306, 0]], "relaxed_in": "revPBE+D3", "starting_structure": "a measured one from the Crystallography Open Database"}, "notes_on_the_results": {"notes": ["Sound, from the elastic constants by the DFT code's revPBE+D3: in a polycrystal 6.58 km/s lengthwise and 3.52 in shear, from a bulk modulus of 180 GPa, a shear modulus of 83.6 GPa and a density of 6.74 g/cm³. Its acoustic impedance is 44.4 MRayl.", "The three waves' speeds in km/s are 5.64, 5.31 and 3.60 along a; 7.54, 3.60 and 3.60 along c. Over all directions they range from 2.06 to 7.54.", "Debye temperature: 491 K, from a mean speed of 3.81 km/s, which is over the single crystal's directions and weights the slowest waves most.", "Cahill's model gives 1.17 W/(m K) at 300 K for the conductivity that its lattice would have as a glass, which is roughly the least that it could have.", "Slack's formula gives 14 W/(m K) at 300 K, for 6 atoms in the primitive cell and a Grüneisen parameter of 1.77, which is only guessed from Poisson's ratio, 0.30. No scattering of phonons was calculated."]}, "run_times": {"this_calculation": ["revPBE+D3 relaxation in a fixed cell for the elastic constants, 2 runs (6 atoms, 648 k-points): 8 s (4 steps) and 22 s (5 steps) on 16 vCPUs (Intel Xeon).", "revPBE+D3 relaxation in a fixed cell for the elastic constants, 3 runs (6 atoms, 648 k-points): from 10 s (1 step) to 51 s (3 steps) on 4 vCPUs (Intel Xeon), summing to 73 s.", "Together these used 13 vCPU-minutes."]}}